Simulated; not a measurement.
{"formula": "LaMg2AuSn", "space_group": "I4mm", "property": "electron–phonon coupling and superconductivity", "method": {"name": "Harmonic phonons and their coupling to the electrons by linear response in PBEsol, with spin–orbit coupling, and then the isotropic Eliashberg equations, with an assumed μ* of 0.13, the conventional value (arXiv:cond-mat/9604124), which we take at the phonons' root mean square energy", "program": "dft", "known_error": "In our tests on 11 heavy superconductors it gave 0.4 to 3.4 times the measured transition temperatures, and typically 0.8 times."}, "notes": ["The mesh of phonons stands for a supercell 11 Å wide. The electrons' smearing of 0.4 eV, with which the phonons were calculated, can hide a weak charge-density wave. For the sums over the Fermi surface, the phonons and their coupling were interpolated onto a much denser mesh.", "A transition temperature of zero means that none was found down to 0.1 K.", "It's in PBEsol since we don't run r²SCAN's linear response with spin–orbit coupling."], "caution": "Some of these results are doubtful; see the notes after them.", "structure": {"cell": {"a": 4.488, "c": 12.33}, "sites": [["La", "2a", 0, 0, 0], ["Mg", "4b", 0, 0.5, 0.2502], ["Au", "2a", 0, 0, 0.373], ["Sn", "2a", 0, 0, 0.5947]], "relaxed_in": "r²SCAN", "starting_structure": "a calculated one from the Open Quantum Materials Database"}, "values": {"electron_phonon_coupling_lambda": 0.32, "lambda_by_the_element_that_moves": {"La": 0.09, "Mg": 0.05, "Au": 0.11, "Sn": 0.06}, "three_lowest_branches_share_of_lambda_percent": 47, "most_strongly_coupled_share_of_the_zone_that_gives_half_of_lambda_percent": 41, "superconducting_temperature_K": 0.0, "superconducting_temperature_at_other_mu_star_K": {"0.10": 0, "0.16": 0}, "superconducting_temperature_anisotropic_K": 0.0, "sommerfeld_coefficient_with_phonon_enhancement_mJ_per_K2_per_mol_of_formula_units": 6.6, "states_of_both_spins_at_fermi_level_per_eV_per_atom": 0.43, "plasma_energy_eV": 3.2, "root_mean_square_fermi_speed_1e6_m_per_s": 0.47, "coupling_weighted_logarithmic_mean_phonon_energy_meV": 9.2, "coupling_weighted_root_mean_square_phonon_energy_meV": 14, "lambda_times_mean_square_phonon_energy_meV2": 61, "phonon_energy_below_which_half_of_lambda_lies_meV": 8.2, "highest_phonon_energy_meV": 36}, "ground_state": {"method": "r²SCAN", "program": "dft", "energy_above_hull_meV_per_atom": 0, "magnetic_order": "none"}, "notes_on_the_results": {"notes": ["The values aren't for the structure given, but for the one to which it relaxes again in PBEsol without spin–orbit coupling, where its volume is 2.4% smaller.", "With an eighth of the points on the mesh for the Fermi surface, λ comes out 1% lower. The full mesh's density of states is within 3% of the converged one. The phonons' own mesh wasn't refined. The phonons were calculated directly at none of the wavevectors that would double the primitive cell, so an instability there could be missed."]}, "run_times": {"this_property": ["PBEsol single point, 2 runs (5 atoms): 8 s (75 k-points) and 21 s (800 k-points) on 4 vCPUs (Intel Xeon).", "PBEsol relaxation (5 atoms, 288 k-points, 6 steps): 22 s on 4 vCPUs (Intel Xeon).", "PBEsol+SOC DFPT electron–phonon coupling with its ground state, Boltzmann resistivity and Eliashberg equations (5 atoms, 243 k-points, 9-point q-mesh, 4,608-point fine k- and q-mesh): 33 min on 60 vCPUs (Intel Xeon).", "Together these used 33 vCPU-hours."]}}